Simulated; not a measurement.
{"formula": "C6H16CaN14O10", "space_group": "P-1", "property": "electric field gradients and quadrupole couplings", "method": {"name": "r²SCAN+rVV10", "program": "dft", "known_error": "In our tests on 74 crystals, 83 quadrupole couplings of various elements lay typically 10% from the measured ones, and within 25% four times in five, though small ones can be far off."}, "notes": ["The gradients are for atoms at rest. Vzz is the tensor's principal value of largest size. A coupling is the size of eQVzz/h, for the isotope's tabulated quadrupole moment Q (Stone, IAEA, INDC(NDS)-0833, 2021). A site's number counts its element's sites in the structure's order.", "Our tests had no ²H, and no ¹⁴N in a molecule. Where water or a CH₃, NH₃ or NH₄ group turns, a measured coupling is an average, and can be far smaller."], "caution": "Some of these results are doubtful; see the notes after them.", "values": {"sites": {"Ca": {"Vzz_1e21_V_per_m2": 1.14, "asymmetry": 0.89, "isotope": "43Ca", "quadrupole_coupling_size_MHz": 1.13, "highest_NQR_line_MHz": 0.221}, "C1": {"Vzz_1e21_V_per_m2": -3.16, "asymmetry": 0.36}, "C2": {"Vzz_1e21_V_per_m2": -0.55, "asymmetry": 0.71}, "C3": {"Vzz_1e21_V_per_m2": 2.61, "asymmetry": 0.97}, "O1": {"Vzz_1e21_V_per_m2": -12.8, "asymmetry": 0.79, "isotope": "17O", "quadrupole_coupling_size_MHz": 7.95, "highest_NQR_line_MHz": 2.18}, "O2": {"Vzz_1e21_V_per_m2": 13.1, "asymmetry": 0.13, "isotope": "17O", "quadrupole_coupling_size_MHz": 8.14, "highest_NQR_line_MHz": 2.43}, "O3": {"Vzz_1e21_V_per_m2": -14.3, "asymmetry": 0.76, "isotope": "17O", "quadrupole_coupling_size_MHz": 8.83, "highest_NQR_line_MHz": 2.43}, "O4": {"Vzz_1e21_V_per_m2": -11.3, "asymmetry": 0.96, "isotope": "17O", "quadrupole_coupling_size_MHz": 6.99, "highest_NQR_line_MHz": 1.86}, "O5": {"Vzz_1e21_V_per_m2": -13.7, "asymmetry": 0.75, "isotope": "17O", "quadrupole_coupling_size_MHz": 8.51, "highest_NQR_line_MHz": 2.34}, "N1": {"Vzz_1e21_V_per_m2": -8.67, "asymmetry": 0.54, "Vzz_axis": "at 41° to its shortest bond (to C)", "isotope": "14N", "quadrupole_coupling_size_MHz": 4.28, "highest_NQR_line_MHz": 3.8}, "N2": {"Vzz_1e21_V_per_m2": -9.4, "asymmetry": 0.25, "Vzz_axis": "at 41° to its shortest bond (to C)", "isotope": "14N", "quadrupole_coupling_size_MHz": 4.65, "highest_NQR_line_MHz": 3.77}, "N3": {"Vzz_1e21_V_per_m2": -8.45, "asymmetry": 0.58, "Vzz_axis": "at 54° to its shortest bond (to N)", "isotope": "14N", "quadrupole_coupling_size_MHz": 4.18, "highest_NQR_line_MHz": 3.73}, "N4": {"Vzz_1e21_V_per_m2": -8.11, "asymmetry": 0.36, "Vzz_axis": "at 63° to its shortest bond (to N)", "isotope": "14N", "quadrupole_coupling_size_MHz": 4.01, "highest_NQR_line_MHz": 3.36}, "N5": {"Vzz_1e21_V_per_m2": -8.42, "asymmetry": 0.55, "Vzz_axis": "at 54° to its shortest bond (to N)", "isotope": "14N", "quadrupole_coupling_size_MHz": 4.16, "highest_NQR_line_MHz": 3.7}, "N6": {"Vzz_1e21_V_per_m2": -8.36, "asymmetry": 0.34, "Vzz_axis": "along b", "isotope": "14N", "quadrupole_coupling_size_MHz": 4.13, "highest_NQR_line_MHz": 3.45}, "N7": {"Vzz_1e21_V_per_m2": -10.7, "asymmetry": 0.12, "Vzz_axis": "at 59° to its shortest bond (to N)", "isotope": "14N", "quadrupole_coupling_size_MHz": 5.27, "highest_NQR_line_MHz": 4.11}, "H1": {"Vzz_1e21_V_per_m2": 3.12, "asymmetry": 0.17, "isotope": "2H", "quadrupole_coupling_size_MHz": 0.216, "highest_NQR_line_MHz": 0.171}, "H2": {"Vzz_1e21_V_per_m2": 2.93, "asymmetry": 0.1, "isotope": "2H", "quadrupole_coupling_size_MHz": 0.202, "highest_NQR_line_MHz": 0.157}, "H3": {"Vzz_1e21_V_per_m2": 3.42, "asymmetry": 0.14, "isotope": "2H", "quadrupole_coupling_size_MHz": 0.236, "highest_NQR_line_MHz": 0.186}, "H4": {"Vzz_1e21_V_per_m2": 3.31, "asymmetry": 0.14, "isotope": "2H", "quadrupole_coupling_size_MHz": 0.228, "highest_NQR_line_MHz": 0.179}, "H5": {"Vzz_1e21_V_per_m2": 3.25, "asymmetry": 0.1, "isotope": "2H", "quadrupole_coupling_size_MHz": 0.225, "highest_NQR_line_MHz": 0.174}, "H6": {"Vzz_1e21_V_per_m2": 4.07, "asymmetry": 0.11, "isotope": "2H", "quadrupole_coupling_size_MHz": 0.281, "highest_NQR_line_MHz": 0.219}, "H7": {"Vzz_1e21_V_per_m2": 3.5, "asymmetry": 0.15, "isotope": "2H", "quadrupole_coupling_size_MHz": 0.242, "highest_NQR_line_MHz": 0.19}, "H8": {"Vzz_1e21_V_per_m2": 3.37, "asymmetry": 0.15, "isotope": "2H", "quadrupole_coupling_size_MHz": 0.233, "highest_NQR_line_MHz": 0.183}}}, "structure": {"cell": {"a": 5.561, "b": 9.204, "c": 10.007, "alpha": 102.26, "beta": 97.89, "gamma": 104.74}, "sites": [["Ca", "1a", 0, 0, 0], ["C", "2i", 0.0198, 0.3455, 0.6702], ["C", "2i", 0.2688, 0.3887, 0.7539], ["C", "2i", 0.3267, 0.8084, 0.4503], ["O", "2i", 0.0525, 0.7608, 0.0065], ["O", "2i", 0.1104, 0.8063, 0.3683], ["O", "2i", 0.1172, 0.2684, 0.3935], ["O", "2i", 0.186, 0.9762, 0.7994], ["O", "2i", 0.411, 0.1356, 0.1302], ["N", "2i", 0.1073, 0.5693, 0.3803], ["N", "2i", 0.3302, 0.6689, 0.4592], ["N", "2i", 0.3666, 0.4876, 0.1275], ["N", "2i", 0.3735, 0.282, 0.7879], ["N", "2i", 0.3986, 0.637, 0.1378], ["N", "2i", 0.4277, 0.5327, 0.8051], ["N", "2i", 0.48, 0.0613, 0.487], ["H", "2i", 0.0918, 0.3321, 0.0409], ["H", "2i", 0.0674, 0.8946, 0.7196], ["H", "2i", 0.0986, 0.3667, 0.3774], ["H", "2i", 0.1835, 0.722, 0.0507], ["H", "2i", 0.2384, 0.0759, 0.7745], ["H", "2i", 0.2984, 0.2847, 0.4176], ["H", "2i", 0.4888, 0.2483, 0.1595], ["H", "2i", 0.4509, 0.9088, 0.8462]], "relaxed_in": "r²SCAN+rVV10", "starting_structure": "a measured one from the Crystallography Open Database"}, "ground_state": {"method": "r²SCAN+rVV10", "program": "dft", "energy_above_hull_meV_per_atom": 262, "magnetic_order": "none"}, "notes_on_the_results": {"notes": ["By Löwdin's projections, N1's p orbital along the axis of Vzz holds 1.52 electrons, and the two across it 1.11 each on average; N2's p orbital along the axis of Vzz holds 1.54 electrons, and the two across it 1.09 each on average; N7's p orbital along the axis of Vzz holds 1.55 electrons, and the two across it 1.06 each on average. These counts move charge from anions to cations, so they compare only between sites with like neighbours, and to about 0.03 electron. In our tests such counts followed large changes of a gradient, but not always those of about 10%.", "Where the asymmetry is near 1, Vzz's sign and axis say little.", "The remaining notes are on the crystal's structure and ground state.", "In our tests on crystals of molecules, so narrow a gap in r²SCAN+rVV10 was typically 25 to 40% narrower than HSE06's, which may itself be too narrow."]}, "run_times": {"this_property": ["r²SCAN+rVV10 single point with electric field gradients (47 atoms, 96 k-points): 22 s on 16 vCPUs (AMD EPYC).", "r²SCAN+rVV10 single point (47 atoms, 96 k-points): 34 s on 16 vCPUs (AMD EPYC).", "Together these used 15 vCPU-minutes."]}}